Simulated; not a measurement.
{"formula": "Zr6CoZn2", "space_group": "P-62m", "property": "relaxed structure and formation energy", "method": {"name": "r²SCAN", "program": "dft", "known_error": "On alloys and other crystals with few anions or none in our tests, it missed measured formation enthalpies by 0.05 eV per atom and volumes by 1.5% on average. Its competing phases and elements may have used any of our builds. Put on one zero, their energies agreed within 0.13 meV per atom in nine of ten, but about one magnetic run in fifty ended in another state."}, "notes": ["A learned potential took the relaxation's first steps, and DFT finished it. No distortion of lower symmetry was looked for, except any that an order of spins or orbitals brings, so the crystal may be unstable against one.", "The hull is built from a list of measured and predicted phases of these elements, in the same method. Most of those were relaxed by a learned potential and then loosely by DFT, which in a few left the potential's cell as it was.", "In our tests the cohesive energies of 22 transition metals missed by 0.4 eV per atom on average, and a compound carries its elements' errors in proportion.", "The states at the Fermi level are averaged over about 0.1 eV.", "A label such as Zr1 counts that element's sites, in the structure's order.", "The formation energy is relative to ω-Zr (lower in r²SCAN than its usual form), ferromagnetic fcc Co (lower in r²SCAN than its usual form) and hcp Zn.", "Our list of phases has no other structure of this formula, so none was compared.", "r²SCAN puts the magnetic metals Cr, Fe and Co too low in energy beside many of their compounds, so one that has been made can seem unstable, most of all where that element is among its competing phases. In our tests, the formation energies of CoSb, Co₂P, Zr₂Co, HfCo₂, FeGe, FeSi and Cr₃Si lay about 0.1 to 0.2 eV per atom above measured ones, but those of Pt's alloys with Cr or Fe (CrPt₃, FePt, FePt₃ and Fe₃Pt) lay about as far below."], "structure": {"cell": {"a": 7.908, "c": 3.266}, "sites": [["Zr", "3f", 0.4015, 0, 0], ["Zr", "3g", 0.7516, 0, 0.5], ["Co", "1a", 0, 0, 0], ["Zn", "2d", "1/3", "2/3", 0.5]], "relaxed_in": "r²SCAN", "before_relaxation": {"source": "a calculated one from the Alexandria database", "space_group": "P-62m", "cell": {"a": 7.943, "c": 3.264}, "sites": [["Zr", "3f", 0.3994, 0, 0], ["Zr", "3g", 0.7486, 0, 0.5], ["Co", "1a", 0, 0, 0], ["Zn", "2d", "1/3", "2/3", 0.5]]}}, "values": {"formation_energy_eV_per_atom": -0.192, "energy_above_hull_meV_per_atom": 22, "cohesive_energy_eV_per_atom": 4.84, "band_gap_eV": 0.0, "states_at_fermi_level_per_eV_per_atom": 1.09, "unenhanced_sommerfeld_coefficient_mJ_per_K2_per_mol_of_atoms": 2.57, "density_g_per_cm3": 6.92, "volume_Å3_per_atom": 19.65, "magnetic_order": "none", "dimensions_of_bonding": 3, "is_polar": false, "nearest_neighbours_Å": {"Zr–Co": 2.55, "Zr–Zn": 2.91}, "neighbours": {"Zr1": "4 Zn at 2.91 Å, 1 Co at 3.18 Å and 8 Zr (2 at 3.21, 4 at 3.22 and 2 at 3.27 Å)", "Zr2": "2 Co at 2.55 Å (79° apart), 2 Zn at 3.03 Å and 10 Zr at 3.21 to 3.40 Å", "Co": "9 Zr (6 at 2.55 and 3 at 3.18 Å)", "Zn": "9 Zr (6 at 2.91 and 3 at 3.03 Å) and 2 Zn at 3.27 Å"}, "shortest_distances_of_other_pairs_Å": {"Co–Co": 3.27}, "lowest_mixture_of_other_formulas": [{"formula": "ZrZn", "space_group": "Pm-3m", "share_of_atoms": 0.444, "formation_energy_eV_per_atom": -0.322, "structure_is_from": "the Materials Project"}, {"formula": "Zr", "share_of_atoms": 0.333}, {"formula": "ZrCo", "space_group": "Pm-3m", "share_of_atoms": 0.222, "formation_energy_eV_per_atom": -0.318, "structure_is_from": "the Materials Project"}], "energy_above_that_mixture_meV_per_atom": 22}, "notes_on_the_results": {"notes": ["The relaxed crystal is itself among the listed phases, one from Alexandria.", "No lower state came from starting with parallel or opposed spins. The first, coarse run had moments, which died in the relaxation."]}, "run_times": {"relaxation_and_ground_state": ["The learned potential PET-OMat, first guess at the structure, which DFT may not use (9 atoms): 11 s on 4 vCPUs (AMD EPYC).", "r²SCAN single point, 10 runs (9 atoms): from 16 s (300 k-points, light settings) to 58 s (300 k-points, spin-polarised, light settings) on 4 vCPUs (AMD EPYC), summing to 5.3 min.", "r²SCAN single point, 5 runs (18 atoms, spin-polarised, light settings): from 18 s (150 k-points) to 53 s (216 k-points) on 16 vCPUs (AMD EPYC), summing to 3.2 min.", "r²SCAN relaxation, 2 runs (9 atoms, 300 k-points, spin-polarised, 5 steps): 25 to 35 s each on 16 vCPUs (AMD EPYC).", "r²SCAN single point with band energies (9 atoms, 300 k-points, bands at 144 k-points): 11 s on 16 vCPUs (AMD EPYC).", "Together these used 92 vCPU-minutes."]}}